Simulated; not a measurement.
{"formula": "SiC", "space_group": "P3m1", "property": "point defect", "of": {"defect": "P on C's site", "site": ["C", "1a", 0, 0, 0.5509]}, "method": {"name": "HSE06 supercell at one k-point, with the atoms held where r²SCAN left them after a search in PBEsol, and corrected for its size", "program": "VASP 6.6.1, with our DFT code for the band gap and the permittivities, and pydefect 0.10.1 for the correction", "known_error": "Twenty donors' levels were 0.13 eV from measured ones on average, but the eight deeper than 0.1 eV were 0.3 off and the worst 1.2."}, "notes": ["Only the nearest neighbours are listed, so longer bonds may be left out.", "The remaining notes are on the crystal's structure and ground state.", "The gap in r²SCAN is typically 20 to 30% too narrow, by our tests."], "caution": "Some of these results are doubtful; see the notes after them.", "values": {"host_band_gap_eV": 2.63, "stable_charges": [1, 0], "transition_levels": [{"charges": "+1/0", "above_valence_band_eV": 2.58, "below_conduction_band_eV": 0.05, "kind": "shallow donor"}]}, "measured": ["Measured on SiC (6H, P63mc): defect level below the conduction band 110 meV (for P, donor, cubic site).", "Measured on SiC (4H, P63mc): defect level below the conduction band 54 meV (for P, donor, shallower of two levels).", "Measured on SiC (4H, P63mc): defect level below the conduction band 54 meV, or 0.054 eV (for P, donor, shallower of two levels).", "Measured on SiC (6H, P63mc): defect level below the conduction band 0.135 eV (for P, donor).", "Measured on SiC (6H, P63mc): defect level below the conduction band 80 meV (for P, donor, hexagonal site).", "Measured on SiC (phase not stated): defect level below the conduction band 120 meV (for P, donor, cubic site)."], "structure": {"cell": {"a": 3.078, "c": 12.593}, "sites": [["Si", "1a", 0, 0, 0], ["Si", "1a", 0, 0, 0.4005], ["Si", "1b", "1/3", "2/3", 0.2001], ["Si", "1b", "1/3", "2/3", 0.6005], ["Si", "1c", "2/3", "1/3", 0.8003], ["C", "1a", 0, 0, 0.15], ["C", "1a", 0, 0, 0.5509], ["C", "1b", "1/3", "2/3", 0.3505], ["C", "1b", "1/3", "2/3", 0.7505], ["C", "1c", "2/3", "1/3", 0.9503]], "relaxed_in": "r²SCAN", "starting_structure": "a calculated one from the Materials Project"}, "ground_state": {"method": "r²SCAN", "program": "our DFT code", "energy_above_hull_meV_per_atom": 0, "magnetic_order": "none"}, "notes_on_the_results": {"notes": ["Charges from +1 to −1 were calculated, in a supercell of 120 atoms whose images lie 10.7 Å apart. There, at one mean-value k-point, away from Γ, VASP relaxed twelve defect structures with PBEsol, and then, with r²SCAN, the best at each charge that the defect held. A relaxation stops, often at its first step in the second functional, once it is predicted to gain under 4 meV more in the first or 8 meV in the second, and that gain is counted. One that runs out of steps may have up to 50 meV left. The size correction (after Kumagai and Oba) uses a static permittivity of 9.8 to 10.2 by axis. Of three sites it is on the one that is lowest at a charge of +1, by 0.09 and 0.09 eV in PBEsol. Its other charges were started only there, and on another site its levels may differ. Of the five sites that C has, only three were calculated.", "VASP then ran HSE06 on two of the defect's structures and on the perfect cell, with the atoms held. Those are the states that were stable in r²SCAN or might become so, and the hybrid hasn't tested any other charge. The valence-band top is the perfect cell's highest level, moved by r²SCAN's step from its k-point to the true top, and the gap of 2.6 eV is HSE06's by our DFT code.", "As the Fermi level rises through the gap, the defect's charge goes from +1 to 0. (+1/0) is shallow: no deeper state of its electron was found, and a hydrogen-like model with a calculated band mass of 0.36 free-electron masses binds it by roughly 0.05 eV. No negative state was found to be stable in the gap.", "Counting from the valence-band top, the study from r²SCAN's energies, in the same gap, has (+1/0) shallow, about 0.05 eV from the conduction-band bottom by a hydrogen-like model.", "At a charge of +1, it has 4 Si at 2.15 Å, where C had 4 Si at 1.89 Å.", "In HSE06 some of the charge is in a band at a charge of 0, so that state is left out.", "At a charge of −1 the extra electrons spread widely from each of the search's usual starting structures that settled in PBEsol, whose conduction band lies too low. So four distorted starting structures were relaxed again at a k-point where that band lies 0.56 eV higher. None gave a settled structure with those electrons localised in the gap. A DX centre isn't ruled out.", "These further numbers aren't settled. A state at a charge of 0 isn't counted, since some of the charge is in a band. If it is counted, then by HSE06's own states, at +1 and 0, (+1/0) lies 0.09 eV inside the conduction band. The energy of so spread an electron depends on the cell. At its one k-point, the perfect crystal's lowest empty level lies 0.47 eV above the conduction-band bottom, and the electron gains up to 0.11 eV by exchange with itself.", "A shallow level's depth isn't the hybrid's own, since the model takes its mass and permittivity from the study in r²SCAN. HSE06 often makes so wide a gap too narrow, by a few tenths of an eV or, in the widest, by over 2 eV, so levels may lie further from one edge or both than is given, and one just inside the true gap may be missed.", "Another form of this crystal is 1 meV per atom lower, so this one may be unstable to a distortion that this supercell can't hold.", "The remaining notes are on the crystal's structure and ground state.", "Another structure of this formula is level with the crystal within the error of its estimate. The estimate rests on a stored DFT result in VASP's r²SCAN, shifted by a fit to the scale of our DFT code's r²SCAN. Only the shift depends on a structure that a learned potential relaxed."]}, "run_times": {"this_property": ["Our DFT code, r²SCAN single point (10 atoms, 144 k-points): 7 s on 4 vCPUs (AMD EPYC).", "Our DFT code, HSE06 single point with band energies (10 atoms, 144 k-points, bands at 1 k-point): 27 s on 16 vCPUs (AMD EPYC).", "Our DFT code, r²SCAN single point with band energies (10 atoms, 225 k-points, bands at 4 k-points): 5 s on 4 vCPUs (AMD EPYC).", "Our DFT code, r²SCAN DFPT Γ-point phonons, permittivity and Born charges with their ground state (10 atoms, 144 k-points, further k-points of its own for the field's response): 15 s on 16 vCPUs (AMD EPYC).", "pydefect, finite-size charge corrections, 12 runs: 2 to 3 s each on 4 vCPUs (AMD EPYC), summing to 32 s.", "Its runs, timed or not, include those on the perfect crystal, and the semilocal search for the defect's structures."]}}